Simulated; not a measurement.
{"formula": "K3H2Cl", "space_group": "P-3m1", "property": "refractive index and optical absorption", "method": {"name": "r²SCAN+rVV10 by independent particles, moved to HSE06's gap, without excitons, local fields, phonons or spin–orbit coupling", "program": "dft", "known_error": "In our tests on 54 crystals with direct gaps over 1.2 eV, it missed the refractive index measured below the gap by 3% on average, while Abbe numbers were about a quarter too high, and absorption near the edge was often only half the measured."}, "notes": ["The onsets rest on HSE06's gap, which is too narrow in such halides, and leave out excitons, which lower a real edge and so take back part of that error. In our tests on five, that gap lay from 1.5 eV under the measured edge of absorption to 0.3 above it.", "The remaining notes are on the crystal's structure and ground state.", "The gap in r²SCAN+rVV10 is typically 20 to 30% too narrow, by our tests."], "values": {"refractive_index_at_long_wavelengths": 1.57, "electronic_permittivity": 2.47, "refractive_index_at_589_nm": 1.6, "birefringence_at_long_wavelengths": 0.002, "birefringence_at_589_nm": 0.001, "abbe_number": 25, "onset_of_direct_absorption_at_1_per_μm_eV": 4.95, "onset_above_band_gap_eV": 0.11, "onset_of_direct_absorption_at_10_per_μm_eV": 5.04, "direct_absorption_at_589_nm_per_μm": 0, "efficiency_of_an_ideal_solar_cell_0.5_μm_thick_by_direct_absorption_percent": 0.0}, "structure": {"cell": {"a": 4.135, "c": 10.177}, "sites": [["K", "1a", 0, 0, 0], ["K", "2d", "1/3", "2/3", 0.3109], ["H", "2d", "1/3", "2/3", 0.8445], ["Cl", "1b", 0, 0, 0.5]], "relaxed_in": "r²SCAN+rVV10", "starting_structure": "a calculated one from the Open Quantum Materials Database"}, "ground_state": {"method": "r²SCAN+rVV10", "program": "dft", "energy_above_hull_meV_per_atom": 13, "magnetic_order": "none"}, "notes_on_the_results": {"notes": ["Every transition is moved up by 0.69 eV, which makes the least direct gap 4.95 eV, as in HSE06. The band gap in HSE06 is 4.85 eV, and without phonons nothing is absorbed between the two.", "The transition across r²SCAN+rVV10's least direct gap, at M, is allowed: its Kane energy 2|p|²/m is 2.37 eV, as a mean over polarisations (3.2 across c and 0.60 along c).", "The polarisations' onsets lie close together: their spread, from where one reaches 1 per μm to where all do, is 0.02 eV.", "Up to 12 eV, the mean ε₂, smoothed by 0.1 eV, has peaks of 3.3 at 6.2 eV and 2.7 at 9.1 eV."]}, "run_times": {"this_property": ["HSE06 single point with band energies (6 atoms, 50 k-points, bands at 5 k-points): 9 s on 16 vCPUs (Intel Xeon).", "r²SCAN+rVV10 single point with independent-particle optics (6 atoms, 144 k-points, 47 bands, k·p interpolation between the k-points): 27 s on 4 vCPUs (Intel Xeon).", "r²SCAN+rVV10 single point with independent-particle optics (6 atoms, 144 k-points, 1 k-point for the optics, 15 empty bands): 19 s on 4 vCPUs (Intel Xeon).", "Together these used 5.5 vCPU-minutes."]}}